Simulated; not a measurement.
{"formula": "BaSr2Ca6", "space_group": "P4_2/mnm", "property": "plasma frequency and Fermi velocity", "method": {"name": "r²SCAN", "program": "The DFT code and BoltzTraP2 26.3.1", "known_error": "In our tests on 28 metals, its plasma frequencies missed the measured ones by 13% in the median and were mostly too high, most of all in the magnets Fe and FeSn, at 1.7 and 2.6 times the measured."}, "notes": ["BoltzTraP2 interpolated the bands from 3064 irreducible k-points. The sums over the Fermi surface are at 300 K, without spin–orbit coupling. The plasma frequency is Drude's, unscreened. All electrons are taken to have one mean free path λ, which isn't calculated. Correlations that make electrons heavier are left out."], "structure": {"cell": {"a": 12.182, "c": 5.867}, "sites": [["Ba", "2a", 0, 0, 0], ["Sr", "4f", 0.3296, 0.3296, 0], ["Ca", "4g", 0.3276, 0.6724, 0], ["Ca", "8i", 0.0014, 0.6588, 0]], "relaxed_in": "r²SCAN", "starting_structure": "a calculated one from the Alexandria database"}, "values": {"plasma_frequency_eV": 2.38, "rms_fermi_velocity_1e5_m_per_s": 2.82, "resistivity_times_mean_free_path_1e-16_ohm_m2": 27.2, "lowest_plasma_frequency_eV": 2.11, "highest_plasma_frequency_eV": 2.85, "resistivity_times_mean_free_path_along_best_axis_1e-16_ohm_m2": 20.5, "resistivity_times_mean_free_path_along_worst_axis_1e-16_ohm_m2": 32.4}, "ground_state": {"method": "r²SCAN", "program": "dft", "energy_above_hull_meV_per_atom": 32, "magnetic_order": "none"}, "notes_on_the_results": {"notes": ["The plasma frequency is 2.11 eV in the ab plane and 2.85 along c, with a root mean square of 2.38. On their own k-mesh, these sums have 1.32 states per eV and atom at the Fermi level.", "The resistivity times λ is 32.4 × 10⁻¹⁶ Ω m² in the ab plane and 20.5 along c, with a harmonic mean of 27.2."]}, "run_times": {"this_property": ["r²SCAN single point with band energies, 15 runs (18 atoms, 72 k-points): from 20 s (bands at 40 k-points) to 2.1 min (bands at 1,021 k-points) on 16 vCPUs (AMD EPYC), summing to 18 min.", "BoltzTraP2, band interpolation and Boltzmann transport, 7 runs (18 atoms, 16 bands): from 3 s (18 irreducible k-points) to 91 s (3,064 irreducible k-points) on 4 vCPUs (AMD EPYC), summing to 2.1 min.", "Together these used 4.8 vCPU-hours."]}}